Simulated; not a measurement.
{"formula": "K3FeAs2", "space_group": "Ibam", "property": "orbital make-up of the electronic states", "method": {"name": "r²SCAN+rVV10, with Löwdin's projections of the states", "program": "our DFT code", "known_error": "In our tests on 61 crystals, our DFT code and VASP agreed within 0.05 eV on a centre and 1 point on a share nine times in ten, but another choice of orbitals often changes a share by 10 to 60% of itself, and typically moves a centre by 0.1 eV, or by 0.3 for an early metal's d and 0.7 for a metal's p."}, "notes": ["Our DFT code projects the states on free atoms' orbitals, made orthogonal by Löwdin's method, and our own script averages over energy, so counts and shares are approximate.", "A shell's centre is the mean energy of the middle 80% of its filled states, over all its element's atoms, and its marks are the means around their 10% and 90% points. Its count includes its share of the bonds, so a formally empty shell has one too.", "Energies are from the valence-band top, and states are counted down to −12 eV, or −17 for K 3p, As 4s and As 4p. A shell may have gaps between its marks, so its centre is a mean and needn't be a level. Weight in a distant band can pull a mark far out, and the centre too.", "The shares of the highest filled and the lowest empty state are means over any states that are degenerate with them. Those within 0.3 eV can differ, since a flatter band nearby can outweigh that state.", "The rest of the states lies in shells that aren't named, such as most elements' outer s, or in no orbital, as between the atoms. Most metals' empty p shells aren't projected on, so their neighbours' counts and shares take in part of that weight.", "The remaining notes are on the crystal's structure and ground state.", "r²SCAN puts the magnetic metals Cr, Fe and Co too low in energy beside many of their compounds, so one that has been made can seem unstable, most of all where that element is among its competing phases.", "r²SCAN's large moments can open a gap in a chalcogenide or pnictide of Fe, Co or Ni that is really a metal, as FeSe is, though a real gap may also be over twice as wide.", "r²SCAN+rVV10 can choose the wrong magnetic order, or give one to a crystal that really has none."], "structure": {"cell": {"a": 7.812, "b": 14.365, "c": 6.332}, "sites": [["K", "4a", 0, 0, 0.25], ["K", "8j", 0.2045, 0.3189, 0], ["Fe", "4b", 0.5, 0, 0.25], ["As", "8j", 0.1764, 0.5915, 0]], "relaxed_in": "r²SCAN+rVV10", "starting_structure": "a calculated one from the Alexandria database"}, "values": {"filled_shells": {"K 3p": {"electrons_per_atom": 6.0, "centre_eV": -15.05, "lower_mark_eV": -15.4, "upper_mark_eV": -14.9}, "Fe 3d": {"electrons_per_atom": 6.4, "centre_eV": -3.57, "lower_mark_eV": -4.5, "upper_mark_eV": -1.3}, "As 4s": {"electrons_per_atom": 1.8, "centre_eV": -10.05, "lower_mark_eV": -10.6, "upper_mark_eV": -8.4}, "As 4p": {"electrons_per_atom": 4.5, "centre_eV": -1.8, "lower_mark_eV": -3.7, "upper_mark_eV": -0.5}}, "shares_within_0.3_eV_of_the_valence_band_top_percent": {"As 4p": 78, "Fe 3d": 11, "As 4s": 1, "the rest": 11}, "shares_within_0.3_eV_of_the_conduction_band_bottom_percent": {"Fe 3d": 52, "As 4p": 11, "As 4s": 6, "the rest": 31}, "shares_of_the_highest_filled_state_percent": {"As 4p": 78, "Fe 3d": 10, "As 4s": 1, "the rest": 10}, "shares_of_the_lowest_empty_state_percent": {"Fe 3d": 55, "As 4s": 7, "As 4p": 5, "the rest": 33}}, "ground_state": {"method": "r²SCAN+rVV10", "program": "our DFT code", "energy_above_hull_meV_per_atom": 32, "magnetic_order": "antiferromagnetic"}, "notes_on_the_results": {"notes": ["The highest energy at which K 3p holds most of the states is −14.83 eV, and the next band begins 3.95 eV above that."]}, "run_times": {"this_property": ["Our DFT code, r²SCAN+rVV10 single point with density of states (24 atoms, 60 k-points, 252-point k-mesh for the density of states, spin-polarised): 1.8 min on 16 vCPUs (Intel Xeon)."]}}